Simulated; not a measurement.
{"series": "The intrinsic stacking fault on (1 1 1) in zinc-blende InAs, by biaxial strain", "what_changes": "the biaxial strain", "about": "These values are gathered from the members' own records, and the series may have further members that aren't given here. A pair of members is compared in the methods that have both. The methods disagree on it if two put it in opposite orders, each by more than any stated margin, and it's otherwise too close to tell if one is within that margin. Signs are counted likewise. A percentage is null where the mean size is within the margin. Agreement between methods doesn't show that they're right.", "quantities": [{"quantity": "the fault's energy, in mJ/m²", "methods_and_checks": [{"for": ["−2% of biaxial strain", "+2% of biaxial strain"], "about": "r²SCAN relaxed a member in the DFT code, with plane waves and PAW, and any other functional is a single point on that structure, scaled to its own volume but for HSE06 and TASK. The strain lies in the fault's plane, and the crystal is free along the normal. Against measured intrinsic, I2 and single Shockley faults in 20 semiconductors, the median error was 10% (6 mJ/m²) in r²SCAN, 11% in HSE06, 18% in PBEsol and 29% in LDA. r²SCAN missed by a factor of 1.7 to 4.6 in ZnO, where it was low, and in GaN, InN, BeO, ZnS and ZnSe, where it was high. Other stackings' energies weren't checked. The effect of strain or of carriers hasn't been checked against measurements."}, {"for": ["none"], "about": "r²SCAN relaxed a member in the DFT code, with plane waves and PAW, and any other functional is a single point on that structure, scaled to its own volume but for HSE06 and TASK. Against measured intrinsic, I2 and single Shockley faults in 20 semiconductors, the median error was 10% (6 mJ/m²) in r²SCAN, 11% in HSE06, 18% in PBEsol and 29% in LDA. r²SCAN missed by a factor of 1.7 to 4.6 in ZnO, where it was low, and in GaN, InN, BeO, ZnS and ZnSe, where it was high. Other stackings' energies weren't checked."}], "members": [{"member": "−2% of biaxial strain", "r2SCAN": 23.2, "HSE06": 21.2, "PBEsol": 25.5, "LDA": 27.8}, {"member": "none", "note": "In HSE06 the DFT code warned of gap_may_close. That is a numerical caution on a cell with little or no gap, and not a finding.", "r2SCAN": 29.8, "HSE06": 26.8, "PBEsol": 32.0, "LDA": 35.5}, {"member": "+2% of biaxial strain", "note": "In HSE06 the DFT code warned of gap_may_close. That is a numerical caution on a cell with little or no gap, and not a finding.", "r2SCAN": 36.8, "HSE06": 32.6, "PBEsol": 38.8, "LDA": 43.4}], "agreement": {"margin": 2.0, "all methods": {"on_each_member's_sign": {"agree": 3, "disagree": 0}, "on_each_pair's_order": {"agree": 3, "disagree": 0}}, "HSE06 against r2SCAN": {"on_each_member's_sign": {"agree": 3, "disagree": 0}, "on_each_pair's_order": {"agree": 3, "disagree": 0}, "mean_difference": -3.07, "mean_absolute_difference_as_percent_of_the_mean_size": 10.2, "mean_absolute_difference_in_changes_between_members_as_percent_of_their_mean_size": 16.2}, "PBEsol against r2SCAN": {"on_each_member's_sign": {"agree": 3, "disagree": 0}, "on_each_pair's_order": {"agree": 3, "disagree": 0}, "mean_difference": 2.17, "mean_absolute_difference_as_percent_of_the_mean_size": 7.2, "mean_absolute_difference_in_changes_between_members_as_percent_of_their_mean_size": 2.2}, "LDA against r2SCAN": {"on_each_member's_sign": {"agree": 3, "disagree": 0}, "on_each_pair's_order": {"agree": 3, "disagree": 0}, "mean_difference": 5.63, "mean_absolute_difference_as_percent_of_the_mean_size": 18.8, "mean_absolute_difference_in_changes_between_members_as_percent_of_their_mean_size": 14.7}}}, {"quantity": "the narrowing of the gap in the repeated cell, in eV", "methods_and_checks": [{"for": ["−2% of biaxial strain", "+2% of biaxial strain"], "about": "Repeating the fault confines an edge that it doesn't bind, which lessens a narrowing or makes it negative. A lone fault has no such part. r²SCAN relaxed a member in the DFT code, with plane waves and PAW, and any other functional is a single point on that structure, scaled to its own volume but for HSE06 and TASK. Against 12 measured falls of an exciton's energy at stacking faults, HSE06's narrowing had a median error of 23% (0.03 eV). It was within 15% for six of seven faults in 4H-SiC and 78% too large for the (4,1) fault, and 31 to 52% too small in GaN, ZnO and GaAs. Other boundaries' levels weren't checked. Cells half as long again moved five narrowings by 0.02 eV (14%) on average, and more than doubled 3C-SiC's, which is polar. The effect of strain or of carriers hasn't been checked against measurements."}, {"for": ["none"], "about": "Repeating the fault confines an edge that it doesn't bind, which lessens a narrowing or makes it negative. A lone fault has no such part. r²SCAN relaxed a member in the DFT code, with plane waves and PAW, and any other functional is a single point on that structure, scaled to its own volume but for HSE06 and TASK. Against 12 measured falls of an exciton's energy at stacking faults, HSE06's narrowing had a median error of 23% (0.03 eV). It was within 15% for six of seven faults in 4H-SiC and 78% too large for the (4,1) fault, and 31 to 52% too small in GaN, ZnO and GaAs. Other boundaries' levels weren't checked. Cells half as long again moved five narrowings by 0.02 eV (14%) on average, and more than doubled 3C-SiC's, which is polar."}], "members": [{"member": "−2% of biaxial strain", "HSE06": -0.002, "r2SCAN": -0.003, "TASK": -0.004}, {"member": "none", "note": "In HSE06 the DFT code warned of gap_may_close. That is a numerical caution on a cell with little or no gap, and not a finding.", "HSE06": -0.011, "r2SCAN": -0.003, "TASK": -0.005}, {"member": "+2% of biaxial strain", "note": "In HSE06 the DFT code warned of gap_may_close. That is a numerical caution on a cell with little or no gap, and not a finding.", "HSE06": 0.045, "r2SCAN": 0.167, "TASK": -0.004}], "agreement": {"margin": 0.01, "all methods": {"on_each_member's_sign": {"agree": 0, "disagree": 0, "too_close_to_tell": 3}, "on_each_pair's_order": {"agree": 0, "disagree": 0, "too_close_to_tell": 3}}, "r2SCAN against HSE06": {"on_each_member's_sign": {"agree": 1, "disagree": 0, "too_close_to_tell": 2}, "on_each_pair's_order": {"agree": 2, "disagree": 0, "too_close_to_tell": 1}, "mean_difference": 0.043, "mean_absolute_difference_as_percent_of_the_mean_size": 225.9, "mean_absolute_difference_in_changes_between_members_as_percent_of_their_mean_size": 219.6}, "TASK against HSE06": {"on_each_member's_sign": {"agree": 0, "disagree": 0, "too_close_to_tell": 3}, "on_each_pair's_order": {"agree": 0, "disagree": 0, "too_close_to_tell": 3}, "mean_difference": -0.015, "mean_absolute_difference_as_percent_of_the_mean_size": 98.3, "mean_absolute_difference_in_changes_between_members_as_percent_of_their_mean_size": 98.2}}}]}